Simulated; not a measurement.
{"formula": "CeSn3", "space_group": "Pm-3m", "property": "the elastic constants, and the bulk, shear and Young's moduli", "method": {"name": "small strains, starting from the crystal as relaxed in AM05", "program": "VASP 6.6.1", "run_in": "AM05", "as_run": ["VASP strained the relaxed crystal, in AM05."], "in_general": "The cell is strained slightly along each independent direction, its atoms are relaxed, and the elastic constants are read from the stresses, in the ground state's own method and magnetic order. The moduli are Hill's means for a dense polycrystal at 0 K. They say how a perfect crystal gives at first, and nothing of when it yields or breaks. Our DFT code, VASP or ABINIT gives the forces and stresses, and our own scripts fit the constants to them. Outside our DFT code they also relax the atoms, and they correct VASP's stress for its cutoff."}, "notes": ["VASP strained the relaxed crystal, in AM05."], "values": {"bulk_modulus_in_GPa": 70, "shear_modulus_in_GPa": 38, "Young's_modulus_in_GPa": 97}, "structure": {"cell": {"a": 4.635}, "sites": [["Ce", "1a", 0, 0, 0], ["Sn", "3c", 0, 0.5, 0.5]], "relaxed_in": "AM05", "starting_structure": "a measured one from the Crystallography Open Database"}, "notes_on_the_results": {"notes": ["Elastic constants in GPa (atoms relaxed under strains of about 2%): C₁₁ = 107, C₁₂ = 51.9, C₄₄ = 47.8.", "A polycrystal, by Hill's mean: bulk modulus 70.3 GPa, shear modulus 38.4 GPa, Young's modulus 97.5 GPa, Poisson's ratio 0.27."]}, "run_times": {"this_calculation": ["The learned potential PET-OMat, finite-difference Hessian to precondition DFT's relaxation, 2 runs (4 atoms): 1 s each on 4 vCPUs (AMD EPYC).", "VASP, AM05 relaxation in a fixed cell for the elastic constants, 2 runs (4 atoms, 16×16×16 k-mesh, 1 step): 4.0 min each on 16 vCPUs.", "Together these used 2.1 vCPU-hours."]}}